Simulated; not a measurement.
{"formula": "NH6PO4", "space_group": "I-42d", "property": "band gap under pressure", "method": {"name": "r²SCAN, from cells of slightly less and more volume with the shape and atoms relaxed, at 0 K", "program": "dft", "known_error": "In our tests of r²SCAN on nine mostly stiff crystals without moments, the gap's dE/d ln V was on average 1.0 eV from the measured one and its dE/dP 7 meV per GPa, though a soft crystal's error per GPa can be many times that."}, "notes": ["The remaining notes are on the crystal's structure and ground state.", "The gap in r²SCAN is typically 20 to 30% too narrow, by our tests."], "caution": "Some of these results are doubtful; see the notes after them.", "values": {"gap_slope_with_pressure_meV_per_GPa": 141, "gap_slope_with_log_volume_eV": -4.6, "least_direct_gap_slope_with_log_volume_eV": -4.74, "hydrostatic_bulk_modulus_GPa": 32.7}, "measured": ["Measured: bulk modulus 27.9 GPa.", "Measured: bulk modulus 27.5 GPa (tetragonal, 298 K, Reuss value from single-crystal elastic constants)."], "structure": {"cell": {"a": 7.371, "c": 7.633}, "sites": [["N", "4a", 0, 0, 0], ["H", "8d", 0.3551, 0.25, 0.125], ["H", "16e", -0.1136, 0.5185, 0.1736], ["P", "4b", 0, 0, 0.5], ["O", "16e", 0.0881, 0.6493, 0.8632]], "relaxed_in": "r²SCAN", "starting_structure": "a calculated one from the Materials Project"}, "ground_state": {"method": "r²SCAN", "program": "dft", "energy_above_hull_meV_per_atom": 6, "band_gap_eV": 6.22, "magnetic_order": "none"}, "notes_on_the_results": {"notes": ["With 2% less and more volume (steps of 0.02 in ln V), and the shape and atoms relaxed, the pressure changes by +0.70 and −0.61 GPa, which is a bulk modulus of 32.7 GPa. Each 1% of volume changes a by 0.07% and c by 0.86%.", "The r²SCAN gap changes by +92 meV when squeezed and by −92 meV when stretched, so dE/d ln V is −4.60 eV and dE/dP is 140.7 meV per GPa.", "The least direct gap changes by +94 meV when squeezed and by −96 meV when stretched, so its dE/d ln V is −4.74 eV and its dE/dP is 144.9 meV per GPa.", "A small strain leads to a lower energy, so the structure may be unstable, and these results are for it with its symmetry kept.", "The remaining notes are on the crystal's structure and ground state.", "The crystal lies 6 meV per atom above another structure of this formula, one from the Materials Project in space group Fdd2, made of separate H₂PO₄ and NH₄ groups."]}, "run_times": {"this_property": ["r²SCAN relaxation in a fixed cell, 5 runs (24 atoms, 192 k-points): from 7 s (2 steps) to 11 s (5 steps) on 16 vCPUs (AMD EPYC), summing to 45 s.", "r²SCAN single point with band energies, 3 runs (24 atoms, 45 k-points, bands at 39 k-points): 20 to 24 s each on 4 vCPUs (Intel Xeon), summing to 65 s.", "Together these used 16 vCPU-minutes."]}}